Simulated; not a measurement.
{"formula": "Pb4TiO6", "space_group": "Cc", "property": "Seebeck coefficient against doping and temperature", "of": {"carriers": "holes"}, "method": {"name": "Boltzmann equation at a constant relaxation time, on HSE06's bands with spin–orbit coupling, as our own script fitted them to its levels and r²SCAN's", "program": "The DFT code and BoltzTraP2 26.3.1", "known_error": "In our only tests with gaps over 1 eV in r²SCAN, on three oxides and TiCoSb, whose gaps reach 2.2 eV, it fell short of all 14 measured coefficients, typically by a third. Our checks add no k-points between the lines that a note describes, so a value can occasionally be off by several times what they show, above all where many bands cross near an edge, as in a supercell."}, "notes": ["Each mass is that of one parabolic band with as many holes and the same conductivity or Seebeck coefficient.", "The values without an axis are for grains of all orientations side by side. In so low a symmetry the axes are the conductivity's principal ones, which are found anew at each doping and temperature.", "While one sign of carrier conducts, the coefficient depends on how the relaxation time changes with energy, and not on its length. The second set of values has scattering in proportion to the density of states, which in doped crystals missed measurements by more, nearly always falling short, and sometimes had the wrong sign.", "The highest power factor is sought among the dopings of 10¹⁷ to 10²¹ per cm³ that give the coefficient the carriers' own sign, and leave the Fermi level within 0.5 eV of the gap.", "Doping only moves the Fermi level in the static crystal's bands, which is crude at 10²¹ per cm³. Phonon drag and polarons are left out, and whether the crystal can be so doped or so heated isn't calculated.", "The remaining notes are on the crystal's structure and ground state.", "The gap in r²SCAN is typically 20 to 30% too narrow, by our tests.", "With spin–orbit coupling a gap in r²SCAN is usually too narrow, so it needn't be nearer the real one than the gap without."], "structure": {"cell": {"a": 10.352, "b": 6.682, "c": 12.624, "beta": 106.59}, "sites": [["Pb", "4a", 0, 0.1479, 0], ["Pb", "4a", 0.0874, 0.3213, 0.3083], ["Pb", "4a", 0.2332, 0.2401, 0.6434], ["Pb", "4a", 0.3548, 0.1633, 0.9696], ["Ti", "4a", 0.3621, 0.2651, 0.2277], ["O", "4a", 0.0042, 0.3694, 0.8143], ["O", "4a", 0.073, 0.2791, 0.4838], ["O", "4a", 0.2187, 0.1066, 0.1679], ["O", "4a", 0.3084, 0.4192, 0.329], ["O", "4a", 0.3952, 0.4001, 0.1093], ["O", "4a", 0.3936, 0.1208, 0.5697]], "relaxed_in": "r²SCAN", "starting_structure": "a calculated one from the Alexandria database"}, "values": {"net_doping_per_cm3": [1e+18, 1e+19, 1e+20, 1e+21], "seebeck_coefficient_microvolt_per_K": {"300 K": [661, 463, 270, 95], "600 K": [729, 531, 333, 136], "900 K": [760, 562, 364, 165]}, "seebeck_coefficient_with_scattering_by_density_of_states_microvolt_per_K": {"300 K": [581, 384, 201, 80], "600 K": [695, 497, 302, 126], "900 K": [740, 541, 344, 152]}, "seebeck_coefficient_by_axis_microvolt_per_K": {"best conducting": {"300 K": [674, 476, 283, 102], "600 K": [735, 537, 339, 138], "900 K": [762, 564, 365, 165]}, "second": {"300 K": [646, 449, 256, 85], "600 K": [716, 518, 320, 124], "900 K": [746, 548, 350, 150]}, "third": {"300 K": [632, 435, 242, 75], "600 K": [716, 518, 321, 138], "900 K": [767, 569, 371, 183]}}, "conductivity_over_relaxation_time_1e18_per_ohm_m_s": {"300 K": [0.013, 0.13, 1.2, 11], "600 K": [0.01, 0.1, 1.0, 8.8], "900 K": [0.0084, 0.084, 0.83, 7.5]}, "conductivity_over_relaxation_time_by_axis_1e18_per_ohm_m_s": {"best conducting": {"300 K": [0.024, 0.24, 2.3, 22], "600 K": [0.02, 0.2, 2.0, 18], "900 K": [0.017, 0.17, 1.7, 16]}, "second": {"300 K": [0.0076, 0.075, 0.72, 5.5], "600 K": [0.0054, 0.054, 0.53, 4.4], "900 K": [0.0042, 0.042, 0.41, 3.6]}, "third": {"300 K": [0.0072, 0.071, 0.67, 4.4], "600 K": [0.0048, 0.047, 0.46, 3.8], "900 K": [0.0039, 0.039, 0.38, 3.4]}}, "fermi_level_below_the_valence_band_top_eV": {"300 K": [-0.13, -0.07, 0.0, 0.09], "600 K": [-0.32, -0.2, -0.08, 0.07], "900 K": [-0.53, -0.35, -0.17, 0.03]}, "conductivity_mass_in_electron_masses": {"300 K": [2.2, 2.2, 2.3, 2.7], "600 K": [2.8, 2.8, 2.8, 3.2], "900 K": [3.3, 3.3, 3.4, 3.8]}, "seebeck_mass_in_electron_masses": {"300 K": [3.7, 3.7, 3.7, 3.4], "600 K": [3.1, 3.1, 3.1, 2.7], "900 K": [2.6, 2.6, 2.6, 2.3]}, "highest_power_factor_over_relaxation_time_1e10_W_per_m_K2_s": {"300 K": 12, "600 K": 18, "900 K": 21}, "doping_at_that_power_factor_per_cm3": {"300 K": 4e+20, "600 K": 6e+20, "900 K": 8e+20}, "seebeck_coefficient_at_that_power_factor_microvolt_per_K": {"300 K": 160, "600 K": 185, "900 K": 188}, "gap_of_these_bands_eV": 3.06}, "ground_state": {"method": "r²SCAN", "program": "dft", "energy_above_hull_meV_per_atom": 101, "magnetic_order": "none"}, "notes_on_the_results": {"notes": ["The bands are r²SCAN's, corrected by a fit to HSE06's own levels at 36 k-points. Near the edges the fit misses a point that is left out of it by about 4 meV, on average.", "The bands have a gap of 3.06 eV.", "The sums count the calculated bands' states within 1.2 eV of the band edges, with BoltzTraP2's limit on the Fermi function's argument (fd._FD_XMAX) set to 60. For the second set, our script finds the mean squared velocity at each energy in bins of 0.005 meV, on up to eight randomly shifted k-meshes.", "BoltzTraP2 interpolated the bands from 1,927 k-points that symmetry leaves distinct, and misses further points near the edges by about 1 meV. The crystal's lattice planes lie up to 12.1 Å apart, so each k-point near a band edge was put on a line of 16 across the zone, at right angles to those planes. As a check, the sums were repeated with lines of half as many, and with a Fourier series that is smoother from one line to the next, each time with other random shifts. That changes the given tables of Seebeck coefficients and conductivities by 2% or less, with a coefficient's size taken as at least 86 μV/K and at most 500."]}, "run_times": {"this_property": ["r²SCAN+SOC single point with band energies, 8 runs (22 atoms, 24 k-points): from 24 s (bands at 4 k-points) to 85 s (bands at 52 k-points) on 16 vCPUs (AMD EPYC), summing to 6.8 min.", "Gaussian-process model of a hybrid's correction to the bands, 3 runs: 2 to 3 s each on 4 vCPUs (Intel Xeon), summing to 7 s.", "HSE06+SOC single point with band energies, 5 runs (22 atoms, 15 k-points, bands at 6 k-points, light settings): 2.3 to 2.7 min each on 32 vCPUs (AMD EPYC), summing to 12 min.", "r²SCAN+SOC single point with band energies, 25 runs (22 atoms, 24 k-points): from 2.1 min to 20 min (both of those: bands at 70 k-points) on 16 vCPUs (Intel Xeon), summing to 2.0 h.", "BoltzTraP2, band interpolation and Boltzmann transport, 3 runs (22 atoms): from 42 s to 1.7 min (both of those: 26 bands, 1,927 irreducible k-points) on 4 vCPUs, summing to 3.4 min.", "Together these used 40 vCPU-hours."]}}